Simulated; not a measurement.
{"film": "amorphous SiBCN with 8% H", "guest": "Pd", "charge": "0", "method": "Plane-wave PAW DFT in our DFT code, at Γ, in fixed periodic cells with one added atom of the guest. Many starts were proposed by a learned potential, and r²SCAN found every structure here, with a cutoff of 330 eV, coarse grids and a held total spin. Energies are single points at those structures, with a free spin and the program's search for lower electronic states, in r²SCAN, r²SCAN+rVV10 and PBEsol at 570 eV, and in HSE06 and DD-PBE0 at 510 eV. (The cutoffs are smooth, and the program's warnings quote their upper ends, 10% higher.) Another method may prefer another site, spin or path than r²SCAN's. DD-PBE0 is PBE0 with 1/ε∞ of exact exchange, here 0.27. A full shell with a wide gap was tested for a magnetic state only in r²SCAN. There is no spin–orbit coupling, and no thermal or zero-point term. A cell's highest filled and lowest empty Kohn–Sham levels are given where they lie at the guest, shifted for its images, which can put them outside the gap.", "cells": "The film is modelled by 5 periodic cells, with no surface, which were chosen from 12 for a low energy and a wide gap. Each was built from chosen groups, with no dangling bond, by Wooten, Winer and Weaire's bond switching on our own rough springs, at a chosen 2.3 g/cm³, so its chemistry is assumed, and a deposited film has more defects. The learned potential PET-MAD-S 1.6 then relaxed each, with or without a brief anneal, and kept whichever of 20 or more local disturbances lowered it, and r²SCAN+rVV10 relaxed it to zero stress. This record uses 3 of them. Once relaxed, the first has a threefold Si, a twofold B and two threefold C, and the second a twofold N.", "check_against_measurements": "This film and charge haven't been checked. In the method's main check, which it missed, singly charged ions' barriers in SiO₂ and As₂Se₃ were about a quarter too low. Six looser comparisons were from 56% too low to 31% too high, and four disputed or doubtful measurements were missed by factors of 2 to 9.", "known_errors": "Cells' barriers scatter by a median 21% of their mean. A missed chain leaves a barrier too high, and a missed site too low. Searched twice as hard from another seed, 11 barriers under 2.8 eV moved by a mean of 7% (37% at worst). Higher ones are usually too high: 11 moved by a mean of 12% (39% at worst), mostly downwards. The RPA, at r²SCAN's structures, differed from 113 full shells' barriers by a mean of 4%, and VASP's r²SCAN from 14 barriers by 1%. In cells four times as large, 9 barriers at charge +1 moved by a mean of 1.4%, and 3 other saddles weren't found again. Real films have rarer and deeper traps, and other defects, than a few small cells do.", "film_alone": {"atoms_in_a_cell": {"Si": 28, "B": 24, "N": 54, "C": 8, "H": 10}, "density_g_per_cm3": 2.4, "r²SCAN_permittivity_at_Γ_as_a_median_of_three_cells": {"static": 6.78, "optical": 3.76}, "gap_at_Γ_eV": {"r²SCAN": 2.57, "r²SCAN+rVV10": 2.55, "PBEsol": 2.1, "HSE06": 3.32, "DD-PBE0": 4.23}, "flaws_summed_over_these_cells": {"Si with 3 bonds": 1, "Si with 5 bonds": 1, "B with 2 bonds": 1, "N with 4 bonds": 4, "C with 3 bonds": 2, "N with 2 bonds": 1, "B with 4 bonds": 2}}, "definitions": "A cell's barrier is the highest top on the lowest chain of hops found that takes the guest from its lowest site to a site at least 10 Å away, and counts from the lowest site. The search, in r²SCAN, pulled the guest from the low sites in many directions, ran elastic bands between some of them, converged the saddles that mattered, and relaxed to both sides of each. The other methods were run only at the first site and r²SCAN's one or two highest tops, so they can miss their own highest. It's that atom's own barrier, with no field and no other defect. The charge is the whole cell's, and the barrier has no correction for its images. The film's strain energy is that of its atoms as they stand, with the guest taken away, over the untouched film. Its lasting change compares the last site with the first, each emptied and relaxed. Two of the film's atoms count as bonded up to 0.33 Å over their covalent radii's sum, unless both are Si, Ge, B or P and they share two or more N, O or C neighbours. A bond is listed as broken or made only if their distance also changes by over 0.5 Å, and a metal's contacts with metals, Si or Ge aren't listed.", "this_charge's_mean_energy_over_the_stablest_at_mid-gap_eV": {"r²SCAN": 0.0, "HSE06": 0.0}, "mean_barrier_eV": {"r²SCAN": 2.38, "r²SCAN+rVV10": 2.41, "PBEsol": 2.63, "HSE06": 2.25, "DD-PBE0": 2.23}, "methods_spread_percent_of_r²SCAN's": 17, "methods_agree_on_the_cells'_order": true, "rates": {"about": "log₁₀ of the rate a second of such a move, from each method's mean barrier, with an assumed prefactor of 10¹³ a second, no field, and the film and the charge unchanged. An error of 0.2 eV is 1.5 powers of ten at 400 °C.", "100 °C": {"r²SCAN": -19.1, "r²SCAN+rVV10": -19.5, "PBEsol": -22.5, "HSE06": -17.4, "DD-PBE0": -17.1, "r²SCAN's_slowest_and_fastest_cells": [-28.7, -13.1]}, "400 °C": {"r²SCAN": -4.8, "r²SCAN+rVV10": -5.0, "PBEsol": -6.7, "HSE06": -3.8, "DD-PBE0": -3.7, "r²SCAN's_slowest_and_fastest_cells": [-10.1, -1.4]}}, "by_cell": {"cell 1": {"search": "12 paths that a learned potential proposed, 464 pulls (109 of them drawing together atoms of the film that had lost a bond) and 23 bands met 126 sites and 34 converged saddles, in 18,512 force calls, of which the last 7,418 gained little or nothing. It had gone on from a lower site that was found after it first ended.", "barrier_eV": {"r²SCAN": 3.09, "r²SCAN+rVV10": 3.07, "PBEsol": 3.3, "HSE06": 3.09, "DD-PBE0": 3.08}, "r²SCAN": {"lowest_site": {"film's_bonds_changed": {"broken": {"Si–N": 1, "B–C": 1}, "made": {"Si–N": 1, "B–B": 1, "C–N": 1}}, "neighbours_Å": "C 2.08, B 2.24, N 2.25, Si 2.36, Si 2.56", "guest's_Bader_charge_e": -0.28, "cell's_moment_μB": 0, "lowest_empty_level": {"over_the_film's_valence_edge_eV": 2.34, "share_on_the_guest": 0.22}, "film's_strain_energy_eV": 1.53, "atoms_within_3.6_Å_of_the_guest_xyz": "C 0.90 1.40 1.25; B -0.69 -2.04 0.64; N -0.92 -1.89 -0.80; Si -1.67 1.16 -1.21; Si 1.76 0.42 -1.82; N 1.56 -1.34 -1.82; Si -0.59 1.59 2.41; N 2.14 -1.85 0.98; B 0.83 -2.69 1.02; Si 2.74 1.02 0.99; Si 0.44 -2.64 -1.54; N 1.05 2.83 0.77; B -1.26 -0.94 2.75; N 2.87 1.20 -0.73; N -0.98 2.75 -1.51; N -1.85 0.41 2.71; C -1.67 -2.19 1.86; N 0.65 1.35 -2.98; C -2.21 -0.04 -2.51; N -3.04 1.42 -0.11; Si -2.39 -1.67 -1.68; Si -0.41 3.34 0.01; N -1.48 2.76 1.30"}, "highest_top": {"distance_from_the_lowest_site_Å": 2.8, "film's_bonds_changed_since_then": {"broken": {"Si–N": 1, "B–B": 1, "C–N": 1}, "made": {"Si–N": 1, "B–C": 1}}, "neighbours_Å": "B 2.03, C 2.20, N 2.30, N 2.39, Si 2.48, Si 2.57, N 2.59, Si 2.61", "guest's_Bader_charge_e": -0.06, "cell's_moment_μB": 0, "highest_filled_level": {"over_the_film's_valence_edge_eV": 0.62, "share_on_the_guest": 0.38}, "film's_strain_energy_eV": 0.81, "atoms_within_3.6_Å_of_the_guest_xyz": "B -1.51 0.64 -1.20; C -2.14 0.52 0.14; N 1.91 -0.79 1.00; N 1.13 2.06 -0.41; Si 2.16 0.97 0.73; Si -1.97 -1.15 1.17; N -0.54 -1.32 2.16; Si 0.73 -2.11 1.35; B 1.95 1.37 -1.33; Si -1.65 1.84 1.28; N -1.06 1.01 -2.43; N 1.71 0.43 -2.38; N 0.42 -2.94 -0.26; N -2.04 -2.59 0.19; N 3.18 0.97 -0.64; N -0.57 3.18 1.20; Si 0.38 0.68 -3.36; B 3.04 -1.57 0.50; Si 0.21 3.49 -0.40; B -1.01 -3.36 -0.50; B -0.37 -0.62 3.47"}, "hops": [{"top_eV": 2.39, "top_is": "the highest point of a pull or a band, as no saddle converged", "neighbours_at_the_top_Å": "C 1.94, B 2.06, Si 2.40, Si 2.57", "next_site_eV": 0.55, "neighbours_there_Å": "C 2.21, Si 2.29, Si 2.35, B 2.67, Si 3.05", "guest_moves_Å": 0.3, "film's_largest_move_Å": 1.1, "lesser_sites_passed": 3}, {"top_eV": 2.36, "top_is": "the highest point of a pull or a band, as no saddle converged", "neighbours_at_the_top_Å": "C 2.01, B 2.22, Si 2.27, Si 2.42, C 2.52, Si 2.89", "next_site_eV": 1.26, "neighbours_there_Å": "C 2.15, Si 2.25, Si 2.33, N 2.40, Si 2.50, N 2.63, C 2.69", "guest_moves_Å": 1.2, "film's_largest_move_Å": 1.7}, {"top_eV": 2.65, "neighbours_at_the_top_Å": "N 2.19, Si 2.21, Si 2.27, N 2.37, C 2.39, C 2.59", "next_site_eV": 2.33, "neighbours_there_Å": "N 2.08, N 2.21, Si 2.24, C 2.32, Si 2.32, B 2.45", "guest_moves_Å": 1.4, "film's_largest_move_Å": 0.8, "lesser_sites_passed": 1}, {"top_eV": 3.09, "neighbours_at_the_top_Å": "B 2.03, C 2.20, N 2.30, N 2.39, Si 2.48, Si 2.57, N 2.59, Si 2.61", "next_site_eV": 1.96, "neighbours_there_Å": "B 2.02, N 2.23, B 2.36", "guest_moves_Å": 3.7, "film's_largest_move_Å": 0.5, "lesser_sites_passed": 1}, {"top_eV": 2.64, "neighbours_at_the_top_Å": "B 2.10, B 2.56, N 2.64, N 2.69", "next_site_eV": 1.72, "neighbours_there_Å": "N 2.15, Si 2.19", "guest_moves_Å": 3.8, "film's_largest_move_Å": 1.2, "lesser_sites_passed": 2}, {"top_eV": 2.93, "neighbours_at_the_top_Å": "Si 2.33, N 2.36, B 2.47, N 2.67, Si 2.82", "next_site_eV": 1.22, "neighbours_there_Å": "Si 2.27, N 2.42, N 2.48", "guest_moves_Å": 4.1, "film's_largest_move_Å": 1.2, "lesser_sites_passed": 2}], "film's_bonds_changed_at_the_end": {"broken": {"Si–N": 1, "B–B": 1, "C–N": 1}, "made": {"Si–N": 1, "B–C": 1}}, "lasting_change_in_the_film_eV": -0.73}}, "cell 2": {"search": "179 pulls and 9 bands met 84 sites and 19 converged saddles, in 7,599 force calls, of which the last 3,747 gained little or nothing.", "barrier_eV": {"r²SCAN": 2.13, "r²SCAN+rVV10": 2.18, "PBEsol": 2.4, "HSE06": 1.92, "DD-PBE0": 1.91}, "r²SCAN": {"lowest_site": {"film's_bonds_changed": {"broken": {"Si–N": 1, "B–C": 1, "B–N": 2}, "made": {"Si–N": 1, "B–N": 3}}, "neighbours_Å": "B 1.99, N 2.24, B 2.33, N 2.40", "guest's_Bader_charge_e": 0.17, "cell's_moment_μB": 0, "lowest_empty_level": {"over_the_film's_valence_edge_eV": 1.94, "share_on_the_guest": 0.3}, "film's_strain_energy_eV": -0.55, "atoms_within_3.6_Å_of_the_guest_xyz": "B 1.10 1.66 -0.14; N 1.04 -0.33 1.95; B -1.78 0.09 1.51; N 0.13 -2.37 0.35; N 2.09 1.05 -0.98; H -1.25 -0.07 -2.34; N -1.38 0.92 -2.12; N -1.13 1.20 2.27; N -2.77 0.65 0.52; N 1.22 2.82 0.61; B 2.47 -0.34 1.96; Si 0.27 0.61 3.15; Si -2.75 1.29 -1.08; Si 1.27 -2.26 1.93; C -1.97 -1.41 2.22; Si -1.31 -2.93 1.10; B 0.81 -3.33 -0.53; Si 2.39 0.32 -2.61; N 1.72 -1.28 -2.84"}, "highest_top": {"distance_from_the_lowest_site_Å": 7.6, "film's_bonds_changed_since_then": "none", "neighbours_Å": "H 2.16, N 2.16", "guest's_Bader_charge_e": 0.05, "cell's_moment_μB": 0, "highest_filled_level": {"over_the_film's_valence_edge_eV": 1.13, "share_on_the_guest": 0.77}, "film's_strain_energy_eV": -1.44, "atoms_within_3.6_Å_of_the_guest_xyz": "H -0.73 -1.57 1.28; N 1.71 0.52 1.22; B 0.99 -0.31 2.31; H -2.26 0.93 -1.23; H -0.16 -2.41 -1.63; Si 3.00 -0.29 0.21; N -2.18 0.36 -2.07; N 2.61 -0.65 -1.46; N -1.28 -1.81 2.12; N -0.21 0.19 3.12; N 0.63 -2.92 -1.25; H 2.52 0.06 -2.17; B -1.16 0.65 -3.05; H 0.34 3.31 0.87; Si 1.95 2.02 2.07; B -1.17 -0.92 3.24"}, "hops": [{"top_eV": 1.15, "neighbours_at_the_top_Å": "B 1.90, N 2.23, N 2.40, Si 2.47, N 2.53", "next_site_eV": 0.29, "neighbours_there_Å": "B 1.88, N 2.16, N 2.35, N 2.67", "guest_moves_Å": 2.8, "film's_largest_move_Å": 0.7}, {"top_eV": 1.58, "neighbours_at_the_top_Å": "N 2.12, B 2.26, N 2.55, N 2.68", "next_site_eV": 1.36, "neighbours_there_Å": "B 2.09, N 2.13, H 2.16, N 2.38, N 2.54", "guest_moves_Å": 3.1, "film's_largest_move_Å": 0.9, "lesser_sites_passed": 1}, {"top_eV": 2.13, "neighbours_at_the_top_Å": "H 2.16, N 2.16", "next_site_eV": 1.25, "neighbours_there_Å": "N 2.12, N 2.18, B 2.21", "guest_moves_Å": 3.9, "film's_largest_move_Å": 1.0, "lesser_sites_passed": 3}, {"top_eV": 2.1, "neighbours_at_the_top_Å": "H 1.99, N 2.39, N 2.52", "next_site_eV": 1.59, "neighbours_there_Å": "N 2.18, N 2.21, Si 2.98", "guest_moves_Å": 3.5, "film's_largest_move_Å": 1.6, "lesser_sites_passed": 1}], "film's_bonds_changed_at_the_end": "none", "lasting_change_in_the_film_eV": 0.02}}, "cell 3": {"search": "305 pulls and 10 bands met 80 sites and 24 converged saddles, in 10,313 force calls, of which the last 3,637 gained little or nothing.", "barrier_eV": {"r²SCAN": 1.93, "r²SCAN+rVV10": 1.98, "PBEsol": 2.19, "HSE06": 1.73, "DD-PBE0": 1.7}, "r²SCAN": {"lowest_site": {"film's_bonds_changed": {"broken": {"Si–N": 2}, "made": {"Si–N": 1, "B–N": 1}}, "neighbours_Å": "N 2.18, Si 2.20, N 2.26, B 2.36", "guest's_Bader_charge_e": -0.12, "cell's_moment_μB": 0, "film's_strain_energy_eV": 0.91, "atoms_within_3.6_Å_of_the_guest_xyz": "N 0.64 0.35 2.05; Si -2.19 -0.12 -0.07; N -1.44 0.09 -1.74; B -0.79 1.46 -1.68; H 1.75 -1.63 0.52; N 2.54 -0.98 0.51; Si 2.36 0.39 1.51; B 1.10 2.63 0.42; N -0.39 -2.22 1.90; N 0.39 1.82 -2.41; N -1.38 2.58 -1.02; B 0.57 1.76 2.52; N 0.22 2.72 1.57; Si 0.00 -0.96 3.03; H 0.82 1.14 -3.02; B -1.62 -2.70 1.10; C -2.82 -1.62 0.76; C 2.55 2.05 0.66; N -3.29 1.14 0.23; B 1.31 2.75 -1.77; H 0.29 -2.97 2.00; N -1.51 -3.24 -0.43"}, "highest_top": {"distance_from_the_lowest_site_Å": 6.1, "film's_bonds_changed_since_then": {"broken": {"Si–N": 1, "B–N": 1}, "made": {"Si–N": 2}}, "neighbours_Å": "H 1.87, H 2.15, N 2.22, N 2.23", "guest's_Bader_charge_e": 0.11, "cell's_moment_μB": 0, "highest_filled_level": {"over_the_film's_valence_edge_eV": 0.66, "share_on_the_guest": 0.61}, "film's_strain_energy_eV": 0.24, "atoms_within_3.6_Å_of_the_guest_xyz": "H 1.39 -0.27 -1.23; H 2.14 0.14 0.24; N 0.24 -1.54 1.58; N -2.16 0.36 0.44; B 0.48 -2.36 0.42; B 0.12 -0.42 2.50; H -2.55 0.96 -0.28; N 1.82 -0.83 -1.97; B -1.97 0.91 1.79; N -1.22 0.12 2.74; N 2.95 0.74 0.12; Si -2.78 -1.26 0.35; N 1.88 -2.58 0.11; N -0.43 -3.38 -0.12"}, "hops": [{"top_eV": 0.74, "neighbours_at_the_top_Å": "N 2.18, Si 2.20, N 2.25, B 2.34", "next_site_eV": 0.28, "neighbours_there_Å": "Si 2.20, N 2.23, N 2.26, B 2.38", "guest_moves_Å": 0.1, "film's_largest_move_Å": 1.1}, {"top_eV": 1.88, "neighbours_at_the_top_Å": "H 2.10, B 2.19, N 2.24", "next_site_eV": 1.08, "neighbours_there_Å": "B 2.08, N 2.21, N 2.32, B 2.45", "guest_moves_Å": 4.0, "film's_largest_move_Å": 0.6, "lesser_sites_passed": 1}, {"top_eV": 1.93, "neighbours_at_the_top_Å": "H 1.87, H 2.15, N 2.22, N 2.23", "next_site_eV": 1.22, "neighbours_there_Å": "B 2.19, N 2.24, H 2.25, N 2.30", "guest_moves_Å": 3.7, "film's_largest_move_Å": 1.0, "lesser_sites_passed": 1}, {"top_eV": 1.57, "neighbours_at_the_top_Å": "N 2.10, B 2.14, N 2.21, B 2.26, Si 2.45, N 2.63, Si 2.85", "next_site_eV": 1.3, "neighbours_there_Å": "N 2.07, N 2.08, B 2.31, B 2.34, N 2.64", "guest_moves_Å": 3.4, "film's_largest_move_Å": 1.4, "lesser_sites_passed": 1}], "film's_bonds_changed_at_the_end": {"broken": {"Si–N": 1, "B–N": 1}, "made": {"Si–N": 2}}, "lasting_change_in_the_film_eV": -0.09}}}, "doubts": ["Some of these results are doubtful; see the notes after them."], "notes_on_the_results": {"doubts": ["At the lowest site in cell 1, the guest binds to or undoes a flaw of the cell's own (C with 3 bonds, Si with 3 bonds), which may hold some of the charge, and may be rarer in a real film.", "At the lowest site in cell 2, the guest binds to or undoes a flaw of the cell's own (N with 2 bonds), which may hold some of the charge, and may be rarer in a real film.", "At the lowest site in cell 3, the guest binds to or undoes a flaw of the cell's own (N with 4 bonds), which may hold some of the charge, and may be rarer in a real film."]}, "run_times": ["further relaxations at one charge, in r²SCAN at the searches' cutoff, in our DFT code, 3 runs (125 atoms): 99 to 129 s each on one H100.", "a stretch of the search for hops, in r²SCAN at the searches' cutoff, in our DFT code, 6 runs (125 atoms): 354 to 1,484 s each on one H100.", "searches for saddles and their ends with a learned potential, and not DFT, 4 runs (125 atoms): 419 to 498 s each on one shared H100.", "saddles from proposed paths, in r²SCAN at the searches' cutoff, in our DFT code, 2 runs (125 atoms): 98 to 109 s each on one H100.", "bands that could complete a lower chain, in r²SCAN at the searches' cutoff, in our DFT code, 2 runs (125 atoms): 49 to 50 s each on one H100.", "relaxations of the film with the guest taken out, in r²SCAN at the searches' cutoff, in our DFT code, 4 runs (124 atoms): 163 to 234 s each on 4 vCPUs (AMD EPYC 9755).", "single points in r²SCAN, with the search for lower states, in our DFT code, 13 runs (124 to 125 atoms): 47 to 630 s each on 8 vCPUs (AMD EPYC 9755).", "single points in r²SCAN, then r²SCAN+rVV10, then PBEsol, with the search for lower states, in our DFT code, 9 runs (125 atoms): 171 to 326 s each on 8 vCPUs (AMD EPYC 9755).", "single points in HSE06, then DD-PBE0, with the search for lower states, in our DFT code, 9 runs (125 atoms): 29 to 43 s each on one H100."]}